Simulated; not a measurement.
{"formula": "CoSnTeO6", "space_group": "P-31c", "property": "surface energy and band edges", "of": {"face": "(1 0 -1 2)", "termination": "2 O, with O at 0.34 Å beneath it as cut"}, "method": {"name": "r²SCAN+U (U = 2.3 eV on Co) on a slab", "program": "dft", "known_error": "Magnets with a gap are untested, and on ten faces of other crystals ionisation energies were on average 0.8 eV too low in r²SCAN and 0.4 eV off in HSE06, and up to 1.7 and 1.1 too low. No slab in those tests had a U."}, "notes": ["The slab was started in the crystal's magnetic order, and no other was tried at the face.", "The band edges are the crystal's own, and leave out the face's states in the gap.", "The moments are sizes, for each element's outermost atoms, however deep those lie. Each is within a sphere whose radius is about 0.4 of its atom's shortest bond, so a change in that bond at the face changes the value by that alone.", "The cut breaks 6.0 Co–O (2.17 Å), 3.0 Sn–O (2.06 Å) and 3.0 Te–O (1.94 Å) bonds per nm², for the two new faces together.", "The slab is bare and stoichiometric. A learned potential (PET-OMat) chose its cut and starting positions, from which r²SCAN+U relaxed it, with its middle held. A reconstruction may have been missed.", "The values leave out spin–orbit coupling.", "The remaining notes are on the crystal's structure and ground state.", "In our tests on oxides, the gap in r²SCAN with a U missed measured ones by 0.5 eV on average, and was about as often too wide as too narrow.", "r²SCAN+U can choose the wrong magnetic order, or give one to a crystal that really has none."], "caution": "Some of these results are doubtful; see the notes after them.", "values": {"surface_energy_J_per_m2": 1.09, "ionisation_energy_eV": 7.81, "electron_affinity_eV": 5.54, "gap_at_face_eV": 1.39, "filled_surface_states_above_valence_top_eV": 0.71, "empty_surface_states_below_conduction_bottom_eV": 0.16, "tensile_surface_stress_averaged_over_directions_N_per_m": 1.6, "outer_atoms_move_out_from_slab_middle_A": {"O": -0.02}, "moment_within_spheres_of_topmost_atoms_μB": {"Co": 2.56}, "their_moment_within_spheres_in_the_crystal_μB": {"Co": 2.68}}, "structure": {"cell": {"a": 5.216, "c": 8.913}, "sites": [["Co", "2b", 0, 0, 0], ["Sn", "2c", "1/3", "2/3", 0.25], ["Te", "2d", "2/3", "1/3", 0.25], ["O", "12i", 0.0189, 0.3603, 0.631]], "relaxed_in": "r²SCAN+U (U = 2.3 eV on Co)", "starting_structure": "a calculated one from the Alexandria database", "slab": {"atoms": 108, "thickness_A": 19.0, "surface_cell": {"a": 5.22, "b": 12.69, "gamma": 90.0}}}, "ground_state": {"method": "r²SCAN+U", "program": "dft", "energy_above_hull_meV_per_atom": 63, "magnetic_order": "antiferromagnetic"}, "notes_on_the_results": {"notes": ["A calculation of the band edges in HSE06 failed.", "In the slab's middle, the orbitals that have a U started from the crystal's own filling. Near its faces they went on from a thinner slab's, which had started from that too. The free atoms were slightly shaken. Some or all of the outer Co ions ended in another filling than the crystal's. The outer ions' other fillings weren't searched, and one may lie lower."]}, "run_times": {"this_property": ["The learned potential PET-OMat, first guess at the structure, which DFT may not use (18 atoms): 8 s on 4 vCPUs (Intel Xeon).", "The learned potential PET-OMat, screening and relaxations of candidate slabs, 5 runs: from 6 s (at most 96 atoms) to 8.1 min (at most 96 atoms, 11 faces) on 16 vCPUs, summing to 18 min.", "r²SCAN+U relaxation in a fixed cell, 9 runs (spin-polarised): from 41 s (18 atoms, 64 k-points, 5 steps) to 22 min (180 atoms, 4 k-points, cell with vacuum, 6 steps) on 16 vCPUs (Intel Xeon), summing to 75 min.", "r²SCAN+U single point, 10 runs (spin-polarised): from 27 s (36 atoms, 36 k-points) to 7.7 min (180 atoms, 6 k-points, cell with vacuum) on 16 vCPUs, summing to 33 min.", "r²SCAN+U single point, 2 runs (18 atoms, spin-polarised): 44 s (64 k-points) and 69 s (90 k-points) on 4 vCPUs (Intel Xeon).", "r²SCAN+U single point with band energies, 3 runs (spin-polarised, cell with vacuum): from 7.0 min (108 atoms, 8 k-points, bands at 22 k-points) to 33 min (180 atoms, 6 k-points, bands at 14 k-points) on 16 vCPUs (Intel Xeon), summing to 55 min.", "r²SCAN+U single point with band energies (18 atoms, 48 k-points, bands at 1 k-point, spin-polarised): 28 s on 4 vCPUs (Intel Xeon).", "HSE06 single point (18 atoms, 48 k-points, spin-polarised): 67 s on 16 vCPUs (Intel Xeon).", "HSE06 single point, unfinished, 2 runs (72 atoms, spin-polarised, cell with vacuum): 10 h (6 k-points) and 20 h (3 k-points) on 16 vCPUs (Intel Xeon).", "HSE06 single point, out of memory (126 atoms, 2 k-points, spin-polarised, cell with vacuum): 19 s on 16 vCPUs (Intel Xeon).", "Together these used 529 vCPU-hours.", "These runs were for 3 cuts of its faces together."]}}